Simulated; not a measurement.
{"formula": "AgGaTe2", "space_group": "I-42d", "property": "sound speeds, the Debye temperature, and rough estimates of the thermal conductivity", "method": {"name": "Christoffel's equation for sound, starting from the crystal as relaxed in r²SCAN+D3", "program": "dft", "run_in": "r²SCAN+D3", "by_quantity": ["Debye temperature, longitudinal speed of sound, transverse speed of sound: r²SCAN+D3, from the elastic constants"], "in_general": "The elastic constants, from strained cells in the ground state's own method, give the speeds and the Debye temperature. Cahill's model gives the conductivity of a glass, and Slack's formula a rough one for the crystal, with no scattering calculated and the anharmonicity guessed from Poisson's ratio. In our test on 51 measured crystals, with r²SCAN's elastic constants, Slack's was typically off by a factor of 2.6, either way. The ground state's own program gives the stresses. Our own scripts fit the elastic constants to them, and apply the published formulas."}, "structure": {"cell": {"a": 6.326, "c": 12.046}, "sites": [["Ag", "4a", 0, 0, 0], ["Ga", "4b", 0, 0, 0.5], ["Te", "8d", 0.2689, 0.25, 0.125]], "relaxed_in": "r²SCAN+D3", "starting_structure": "a measured one from the Crystallography Open Database"}, "values": {"longitudinal_sound_speed_of_a_polycrystal_in_km/s": 3.49, "shear_sound_speed_of_a_polycrystal_in_km/s": 1.73, "Debye_mean_of_the_sound_speeds_in_km/s": 1.92, "highest_sound_speed_in_any_direction_in_km/s": 3.7, "lowest_sound_speed_in_any_direction_in_km/s": 1.33, "acoustic_impedance_of_a_polycrystal_in_MRayl": 20.8, "Debye_temperature_from_the_elastic_constants_in_K": 184, "least_lattice_thermal_conductivity_at_300_K_by_Cahill's_model_in_W/(m_K)": 0.39, "lattice_thermal_conductivity_at_300_K_by_Slack's_formula_in_W/(m_K)": 1.3}, "notes_on_the_results": {"notes": ["Sound, from the elastic constants by the DFT code's r²SCAN+D3: in a polycrystal 3.49 km/s lengthwise and 1.73 in shear, from a bulk modulus of 48.9 GPa, a shear modulus of 17.8 GPa and a density of 5.96 g/cm³. Its acoustic impedance is 20.8 MRayl.", "The three waves' speeds in km/s are 3.31, 2.05 and 2.01 along a; 3.19, 2.01 and 2.01 along c. Over all directions they range from 1.33 to 3.70.", "Debye temperature: 184 K, from a mean speed of 1.92 km/s, which is over the single crystal's directions and weights the slowest waves most.", "Cahill's model gives 0.39 W/(m K) at 300 K for the conductivity that its lattice would have as a glass, which is roughly the least that it could have.", "Slack's formula gives 1.3 W/(m K) at 300 K, for 8 atoms in the primitive cell and a Grüneisen parameter of 2.04, which is only guessed from Poisson's ratio, 0.34. No scattering of phonons was calculated."]}, "run_times": {"this_calculation": ["r²SCAN+D3 relaxation in a fixed cell for the elastic constants, 5 runs (8 atoms, 245 k-points): from 29 s (3 steps) to 1.8 min (6 steps) on 16 vCPUs, summing to 4.6 min."]}}